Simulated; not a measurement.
{"title": "FNO breaking the last Si–O back bond of (*O)SiF₃, on α-quartz SiO₂(0001) with 9.7 F per nm² (after 1 HF)", "sort": "cleavage of the last back bond", "process": "chemical etching, by neutral molecules or atoms in a vacuum, with no ions, light or solvent", "equation": "(*O)SiF₃ + FNO(g) → *ONO + SiF₄(g)", "notation": "A star marks an atom that is bound to the rest of the solid, a dot a dangling bond, and (g) one molecule or atom in the gas.", "surface": "α-quartz SiO₂(0001) with 9.7 F per nm². The surface had already been through (*O)₂SiF₂ + HF(g) → (*O)SiF₃ + *OH. Each earlier step gave the lowest such product that a search found, whatever its barrier.", "molecules": ["FNO, nitrosyl fluoride"], "series": [{"series": "A molecule breaks one of a surface atom's bonds (the proton's relay: none; the surface: α-quartz SiO₂(0001) with 9.7 F per nm²; the site: 1; the bond: to *O (a back bond); the atom's end groups: F₃; the atom's bonds to the solid: 1; the earlier steps: 1 × HF)", "what_changes": "the etchant", "here": "FNO"}, {"series": "A molecule breaks one of a surface atom's bonds (the etchant: FNO; the proton's relay: none; the atom's end groups: F₃; the atom's bonds to the solid: 1; the earlier steps: 1 × HF; the kind of bond: one to the solid)", "what_changes": "the surface and its site", "here": "α-quartz SiO₂(0001) with 9.7 F per nm²; site 1; (*O)SiF₃; bond to *O (a back bond)"}, {"series": "A molecule breaks one of a surface atom's bonds (the etchant: FNO; the proton's relay: none; the surface: α-quartz SiO₂(0001) with 9.7 F per nm²; the site: 1; the atom's end groups at first: F₂; the kind of bond: one to the solid; the earlier steps' gas: HF)", "what_changes": "the number of earlier steps on that atom", "here": "1, (*O)SiF₃, bond to *O (a back bond)"}], "method": {"slab": "The slab was cut from the bulk crystal, with five planes of Si. Its lowest layers are held at the bulk's places, and their cut bonds are capped with OH. Its top was annealed with the learned potential PET-MAD-S 1.6, and r²SCAN+rVV10 then chose among several forms. For this record DFT relaxed all but the 56 held atoms of the slab's 135 (Si₃₅H₁₅O₇₀F₁₅), in a periodic cell of 12.88 by 12.88 Å at 120° (1.44 nm²) that is 25 Å high. The cell's sides and the held atoms' places were set beforehand, with our DFT code, another plane-wave PAW code.", "dft": "Plane-wave PAW DFT in VASP 6.6.1, with a cutoff of 500 eV, the Γ point alone, Gaussian smearing of 0.01 eV and a dipole correction. Each gas is one molecule in a box, at the same cutoff. The PAW datasets are VASP's F_GW_new, H_GW, N_GW_new, O_GW_new and Si, whose projectors are applied in real space on slabs. Structures were converged on r²SCAN+rVV10's own forces, to 0.03 eV/Å unless a doubt says otherwise, by our optimiser, in which a learned potential only chooses the next point. Each energy is then a single point from a fresh start, with its total moment held at a whole number. Where a closed shell on a slab had orbitals that polarise easily, or a narrow gap, a start with opposed moments was tried too, and a triplet if that won, if the gap was narrow or, in r²SCAN+rVV10, if one atom had filled and empty levels close together. A molecule with a small gap was tried at other total moments. Other methods began from r²SCAN+rVV10's moments, and on a slab kept an open shell's total. The lowest state is given, and that search can miss a lower one. The values in HSE06-D3(BJ), rev-vdW-DF2 and RPBE are such single points on r²SCAN+rVV10's structures, and not those methods' own minima or saddles. RPBE has no dispersion term, so can put a state that dispersion binds, as it does a large adsorbed molecule, far too high. Short launches in RPBE start each run, seed its spins, and print the charges of r²SCAN+rVV10's orbitals, which they then hold still. Their energies and forces, of which VASP can warn, aren't used. HSE06's exact exchange is on VASP's coarser grid (PRECFOCK = Fast), which by an estimate puts about 1% of such cases off by 0.02 to 0.05 eV, or over 10% of a small value.", "search": "Paths were searched with the potential PET-MAD (PET-MAD-S 1.6, learned from r²SCAN without spin), with D3(BJ) added. From 1 choice of reacting atoms it relaxed 100 poses with the bonds half made, tried to climb from 9 of them to saddles, and drove the bonds from 10 other starts, and found 7 paths, repeats included. 4 of the lowest paths were then tried in DFT. The record gives one that runs downhill from the gas if there is one, and otherwise the lowest, preferring those without side reactions. Each saddle has a negative curvature in DFT, and was followed down on both sides. A lower path, or another reaction altogether, may exist. Any barrier between the gas and the path's start wasn't searched for in DFT. Beside those counts, a second search from 26 new starts, with another learned potential, offered DFT two further paths. Paths that begin after some other reaction were refused. The lowest product was also sought by a second search, from new starts.", "clusters": "A value “on a cluster” is the slab's in HSE06-D3(BJ), plus the named method's less HSE06-D3(BJ)'s on H7F4NO3Si3, which is cut from each structure around the reacting atoms, with H on its 6 cut bonds. A gas is its own cluster. Those runs are PySCF's, all-electron and scalar-relativistic (X2C), with density fitting and no counterpoise correction. The functionals are in x2c-TZVPPall with added diffuse functions, and the VV10 and rVV10 terms are evaluated on densities that were converged without them. CCSD(T) is on restricted Hartree–Fock orbitals in x2c-TZVPPall, with a frozen core, and without the empty natural orbitals that MP2 and HSE06 hardly fill. MP2 adds those orbitals and the step to x2c-QZVPPall with diffuse functions, without extrapolating. Whatever the cluster leaves out, such as most of a molecule's binding by dispersion, stays the hybrid's. As a test of the cut, the change from r²SCAN+rVV10 to HSE06-D3(BJ) in the barrier differs by 0.04 eV between cluster and slab, or 4% of that value. In six steps of deposition, ωB97M-V's values on a cluster lay a mean 0.07 eV (6%) from its values on the whole slab in our DFT code, mostly binding more, and 0.19 eV (25%) for one adsorption.", "zero_point_terms": "They are harmonic, from the vibrations of 9 atoms at and around the reacting bonds, with all the others held. DFT's are from central differences of 0.03 Å, which soften the turning of an X–H, so that a free H₂'s or HF's reads up to about 200i cm⁻¹. "}, "known_errors": ["Where 17 saddles from the same search were set against experiments, mostly for small molecules on silicon and metals, r²SCAN+rVV10's energy from the gas was off by 0.38 eV on average (70% of their mean size), and too low in 16. Against seven measured activation energies of eliminations from silanes, halodisilanes and germanes in the gas, r²SCAN+rVV10 with zero-point terms was off by 0.18 eV on average (8%), and missed our mark on the changes between like reactions (0.28 eV off, or about 100% of their mean size). On those molecules ωB97M-V (7%) and CCSD(T) (5%) met our marks. The highest step of one atom's removal didn't predict the measured activation energies of eight whole etches of Si and SiO₂, and missed our mark. Three of those, all by halogens or their atoms, had a stage for which no path to a stable product was found, and the other five were off by 0.8 eV on average (about 80%). These checks, and any counts of repeated searches, are from calculations in our DFT code, another code. The quickest 26 of 28 steps that were searched afresh in both codes had the same sort of outcome, though in one a search found only a part of the path. Their r²SCAN+rVV10 barriers and other energies differed by a mean 0.018 eV (under 2%), and by at most 0.05 eV but for two reaction energies (0.13 and 0.28 eV), whose searches probably found different products. The other 2 weren't compared.", "In a random 44 steps with a whole barrier, a harder search from another seed moved that by a mean 0.04 eV (3%), and lowered no highest saddle by over 0.05 eV, but in two it found only a barrier 0.3 or 0.5 eV (5 or 48%) higher. Of eight with a partial or stray path, it lowered one by 1.05 eV (75% of those barriers' mean). Of 11 with no barrier, it gave a saddle in one. ", "Energies are electronic ones, extrapolated to no smearing, with no zero-point, thermal or entropy terms and no spin–orbit coupling. They hold for this slab and coverage, and the slab's size wasn't varied for this case.", "A surface that earlier steps prepared may not be in its lowest form. "], "doubts": ["In this step both of the molecule's halves form new bonds. A step in which one atom is taken and the rest escapes as a radical wasn't searched, and may be easier."], "reacting_bonds": {"mechanism_searched": "The reacting Si atom gains F, and the O atom from which it parts gains NO.", "site_and_mechanism": "directly", "bonds_to_form": ["Si85–F136", "O78–N137"], "bonds_to_break": ["F136–N137", "Si85–O78"]}, "outcome": "Two saddles were found on the path.", "values": [{"quantity": "barrier", "definition": "The energy of saddle 2 less that of the adsorbed complex. It's the path's largest rise from a minimum to a later saddle. The path itself starts 0.17 eV above the latter, and no barrier between those two was calculated.", "eV": {"r²SCAN+rVV10": 0.97, "CCSD(T) on a cluster": 1.09, "HSE06-D3(BJ)": 1.22, "rev-vdW-DF2": 1.1, "RPBE": 1.76, "ωB97M-V on a cluster": 1.09}, "agreement": "The slab's 3 methods with dispersion span 0.25 eV, or 26% of r²SCAN+rVV10's value.", "zero_point_term_to_add_eV": {"r²SCAN+rVV10": 0.02}}, {"quantity": "saddle's energy from the gas", "definition": "The energy of saddle 2 less that of the reactants apart. It's negative where the saddle lies below the gas's level.", "eV": {"r²SCAN+rVV10": 0.7, "CCSD(T) on a cluster": 0.94, "HSE06-D3(BJ)": 1.07, "rev-vdW-DF2": 0.91, "RPBE": 1.85, "ωB97M-V on a cluster": 0.95}, "agreement": "The slab's 3 methods with dispersion agree on the sign, and span 0.37 eV, or 53% of r²SCAN+rVV10's value. RPBE, without dispersion, has the same sign as r²SCAN+rVV10.", "zero_point_term_to_add_eV": {"r²SCAN+rVV10": 0.04}}, {"quantity": "reverse barrier", "definition": "The energy of saddle 2 less that of the path's end. It's the largest such rise on the way back from the path's end.", "eV": {"r²SCAN+rVV10": 1.17, "CCSD(T) on a cluster": 1.25, "HSE06-D3(BJ)": 1.32, "rev-vdW-DF2": 1.26, "RPBE": 1.74, "ωB97M-V on a cluster": 1.18}, "agreement": "The slab's 3 methods with dispersion span 0.15 eV, or 13% of r²SCAN+rVV10's value.", "zero_point_term_to_add_eV": {"r²SCAN+rVV10": 0.0}}, {"quantity": "largest rise", "definition": "Each method's own largest rise from one state to a later one, between the reactants and the products, among the states that it calculated. In r²SCAN+rVV10 it's from the adsorbed complex to saddle 2.", "eV": {"r²SCAN+rVV10": 0.97, "CCSD(T) on a cluster": 1.09, "HSE06-D3(BJ)": 1.22, "rev-vdW-DF2": 1.1, "RPBE": 1.85, "ωB97M-V on a cluster": 1.09}, "agreement": "The slab's 3 methods with dispersion span 0.25 eV, or 26% of r²SCAN+rVV10's value.", "zero_point_term_to_add_eV": {"r²SCAN+rVV10": 0.02}}, {"quantity": "adsorption energy", "definition": "The energy of the adsorbed complex less that of the reactants apart. It's negative where the gas binds, before it reacts. Only places near the reacting sites were searched.", "eV": {"r²SCAN+rVV10": -0.27, "CCSD(T) on a cluster": -0.15, "HSE06-D3(BJ)": -0.15, "rev-vdW-DF2": -0.19, "RPBE": 0.09, "ωB97M-V on a cluster": -0.14}, "agreement": "The slab's 3 methods with dispersion agree on the sign, and span 0.12 eV, or 44% of r²SCAN+rVV10's value. RPBE, without dispersion, has the opposite sign to r²SCAN+rVV10.", "zero_point_term_to_add_eV": {"r²SCAN+rVV10": 0.03}}, {"quantity": "reaction energy", "definition": "The energy of the products apart less that of the reactants apart. It's negative where the step releases energy. The surface after was relaxed from this path's end, and may not be in its lowest form.", "eV": {"r²SCAN+rVV10": -0.11, "CCSD(T) on a cluster": -0.13, "HSE06-D3(BJ)": -0.07, "rev-vdW-DF2": -0.21, "RPBE": -0.55, "ωB97M-V on a cluster": -0.01}, "agreement": "The slab's 3 methods with dispersion agree on the sign, and span 0.14 eV, or 127% of r²SCAN+rVV10's value. RPBE, without dispersion, has the same sign as r²SCAN+rVV10.", "zero_point_term_to_add_eV": {"r²SCAN+rVV10": 0.01}}, {"quantity": "reaction energy before anything leaves", "definition": "The energy of the path's end less that of the reactants apart.", "eV": {"r²SCAN+rVV10": -0.47, "CCSD(T) on a cluster": -0.31, "HSE06-D3(BJ)": -0.26, "rev-vdW-DF2": -0.35, "RPBE": 0.1, "ωB97M-V on a cluster": -0.23}, "agreement": "The slab's 3 methods with dispersion agree on the sign, and span 0.21 eV, or 45% of r²SCAN+rVV10's value. RPBE, without dispersion, has the opposite sign to r²SCAN+rVV10.", "zero_point_term_to_add_eV": {"r²SCAN+rVV10": 0.04}}, {"quantity": "desorption energy of what leaves", "definition": "The energy of the products apart less that of the path's end. It includes the surface's relaxation afterwards, and no barrier to it was searched for.", "eV": {"r²SCAN+rVV10": 0.36, "CCSD(T) on a cluster": 0.18, "HSE06-D3(BJ)": 0.18, "rev-vdW-DF2": 0.14, "RPBE": -0.65, "ωB97M-V on a cluster": 0.22}, "agreement": "The slab's 3 methods with dispersion agree on the sign, and span 0.22 eV, or 61% of r²SCAN+rVV10's value. RPBE, without dispersion, has the opposite sign to r²SCAN+rVV10.", "zero_point_term_to_add_eV": {"r²SCAN+rVV10": -0.04}}], "rate_constants": {"about": "log₁₀ of rates in s⁻¹ over one saddle at one site, by harmonic transition-state theory. Each takes its method's energies, and r²SCAN+rVV10's quantum vibrations of the atoms that the zero-point terms cover, with those under 50 cm⁻¹ raised to that. The spread is that of the methods with dispersion. It isn't the whole error, since tunnelling, other paths, anharmonic motion and the other atoms' entropy are left out. None is given where a barrier is too low for the theory, or from a molecule that the method binds by under 3kT. They haven't been checked against measurements, and aren't rates of growth or etching.", "tables": [{"of": "From the gas over saddle 2. It's for a free site and an ideal gas at 1 Torr, and holds while adsorbed molecules mostly desorb again. None is given where they would mostly fill the site. ", "rates": [{"celsius": 25, "log10_per_second": {"r²SCAN+rVV10": -12.9, "CCSD(T) on a cluster": -16.8, "HSE06-D3(BJ)": -19.0, "rev-vdW-DF2": -16.3, "RPBE": -32.2, "ωB97M-V on a cluster": -17.0}, "spread_in_decades": 6.1}, {"celsius": 250, "log10_per_second": {"r²SCAN+rVV10": -7.4, "CCSD(T) on a cluster": -9.6, "HSE06-D3(BJ)": -10.9, "rev-vdW-DF2": -9.3, "RPBE": -18.4, "ωB97M-V on a cluster": -9.7}, "spread_in_decades": 3.5}, {"celsius": 600, "log10_per_second": {"r²SCAN+rVV10": -4.2, "CCSD(T) on a cluster": -5.6, "HSE06-D3(BJ)": -6.3, "rev-vdW-DF2": -5.4, "RPBE": -10.8, "ωB97M-V on a cluster": -5.6}, "spread_in_decades": 2.1}]}, {"of": "From the adsorbed complex over saddle 2. The molecule can desorb instead, so this doesn't rank gases by how readily they react. ", "rates": [{"celsius": 25, "log10_per_second": {"r²SCAN+rVV10": -6.1, "CCSD(T) on a cluster": -8.1, "HSE06-D3(BJ)": -10.3, "rev-vdW-DF2": -8.3, "RPBE": null, "ωB97M-V on a cluster": -8.1}, "spread_in_decades": 4.2}, {"celsius": 250, "log10_per_second": {"r²SCAN+rVV10": 0.8, "CCSD(T) on a cluster": null, "HSE06-D3(BJ)": null, "rev-vdW-DF2": -0.4, "RPBE": null, "ωB97M-V on a cluster": null}}, {"celsius": 600, "log10_per_second": {"r²SCAN+rVV10": 4.5, "CCSD(T) on a cluster": null, "HSE06-D3(BJ)": null, "rev-vdW-DF2": null, "RPBE": null, "ωB97M-V on a cluster": null}}]}, {"of": "Backwards from the path's end over saddle 2. The molecule can desorb instead, so this doesn't rank gases by how readily they react. ", "rates": [{"celsius": 25, "log10_per_second": {"r²SCAN+rVV10": -8.3, "CCSD(T) on a cluster": -9.6, "HSE06-D3(BJ)": -10.9, "rev-vdW-DF2": -9.8, "RPBE": null, "ωB97M-V on a cluster": -8.4}, "spread_in_decades": 2.6}, {"celsius": 250, "log10_per_second": {"r²SCAN+rVV10": 0.1, "CCSD(T) on a cluster": -0.6, "HSE06-D3(BJ)": -1.3, "rev-vdW-DF2": null, "RPBE": null, "ωB97M-V on a cluster": 0.1}}, {"celsius": 600, "log10_per_second": {"r²SCAN+rVV10": 4.6, "CCSD(T) on a cluster": null, "HSE06-D3(BJ)": null, "rev-vdW-DF2": null, "RPBE": null, "ωB97M-V on a cluster": null}}]}]}, "notes": ["Where two minima follow each other on the path, the saddle between them wasn't located. They can differ in conformation or in bonding.", "A separate search over sites and conformers found no product of this equation alone that lies more than 0.05 eV below this path's."], "states": {"about": "All of these are r²SCAN+rVV10's, unless a key names another method. An atom's number is its place in the cell, and a bonded neighbour is any atom within about 1.3 times the sum of the covalent radii, which at a saddle can be a mere contact. Energies count from the surface before the step, with any arriving gas far away. An imaginary wavenumber is from DFT's curvature along a direction that the optimiser's model gave, so its size is roughly a lower limit. Stiff vibrations are the harmonic ones above 1300 cm⁻¹, of the atoms around the reacting bonds alone. A slab's gap and edges are those of the whole thin slab at its k-points, surface states and underside included, so they aren't the material's own. Where a molecule has no bound empty level, its LUMO is a state of its box. The dipole is the whole cell's, and is positive where its positive end is on top. Bader's charges are from VASP's smooth valence density, in basins that critic2 found, and in tests lay up to 0.23 e from those of our DFT code (about 6% of Si's, and 10% of H's). ", "in_order": [{"state": "the surface before the step", "is": "a minimum", "lengths_Å": {"Si85–O78": 1.59}, "bonded_neighbours_Å": {"O78": "Si85 1.59, Si66 1.61", "Si85": "F133 1.56, F134 1.57, F120 1.58, O78 1.59"}, "bader_charges_e": {"O78": -1.62, "Si85": 3.29}, "gap_eV": {"r²SCAN+rVV10": 6.56, "HSE06-D3(BJ)": 7.74}, "band_edges_from_the_vacuum_eV": {"r²SCAN+rVV10": {"highest_filled": -9.24, "lowest_empty": -2.67}, "HSE06-D3(BJ)": {"highest_filled": -10.19, "lowest_empty": -2.46}}, "dipole_e_Å": -0.73, "angles_deg": {"Si85–O78–Si66": 168}}, {"state": "the arriving gas", "is": "a molecule of NOF", "lengths_Å": {"F136–N137": 1.54}, "stiff_vibrations_per_cm": [1976], "bonded_neighbours_Å": {"F136": "N137 1.54", "N137": "O138 1.13, F136 1.54"}, "bader_charges_e": {"F136": -0.39, "N137": 0.9}, "homo_lumo_gap_eV": {"r²SCAN+rVV10": 4.02, "HSE06-D3(BJ)": 5.59}}, {"state": "the adsorbed complex", "is": "a minimum off the path, the lowest that was found with the gas whole, which may lie at another site", "energy_eV": -0.27, "lengths_Å": {"F136–N137": 1.58, "F136–Si86": 2.86, "N137–F123": 2.75}, "stiff_vibrations_per_cm": [2023], "bonded_neighbours_Å": {"Si86": "F121 1.56, F127 1.58, O79 1.60, O71 1.62", "F123": "Si88 1.57", "F136": "N137 1.58", "N137": "O138 1.12, F136 1.58"}, "bader_charges_e": {"Si86": 3.28, "F123": -0.83, "F136": -0.42, "N137": 0.93, "sum over the atoms from the gas": 0.01}, "gap_eV": {"r²SCAN+rVV10": 4.05, "HSE06-D3(BJ)": 5.61}, "dipole_e_Å": -0.42}, {"state": "the path's start", "is": "a minimum", "energy_eV": -0.1, "lengths_Å": {"Si85–F136": 2.78, "O78–N137": 4.22, "F136–N137": 1.59, "Si85–O78": 1.59}}, {"state": "saddle 1", "is": "a saddle", "energy_eV": 0.36, "lengths_Å": {"Si85–F136": 1.83, "O78–N137": 3.83, "F136–N137": 1.93, "Si85–O78": 1.65}, "angles_deg": {"N137–F136–Si85": 102, "O78–Si85–F136": 85, "F136–N137–O78": 30, "Si85–O78–N137": 46}, "stiff_vibrations_per_cm": [2250], "bonded_neighbours_Å": {"O78": "Si66 1.60, Si85 1.65", "Si85": "F134 1.62, F120 1.62, F133 1.63, F136 1.83, O78 1.65", "F136": "Si85 1.83", "N137": "O138 1.09"}, "bader_charges_e": {"O78": -1.6, "Si85": 3.3, "F136": -0.69, "N137": 1.12}, "gap_eV": {"r²SCAN+rVV10": 2.02, "HSE06-D3(BJ)": 3.47}, "dipole_e_Å": -0.05}, {"state": "intermediate 1", "is": "a minimum", "energy_eV": 0.3, "lengths_Å": {"Si85–F136": 1.77, "O78–N137": 3.67, "F136–N137": 2.04, "Si85–O78": 1.69}, "other_bonds_since_the_reactants": "O77–Si85 formed"}, {"state": "intermediate 2", "is": "a minimum", "energy_eV": 0.45, "lengths_Å": {"Si85–F136": 1.65, "O78–N137": 2.4, "F136–N137": 2.79, "Si85–O78": 1.8}, "other_bonds_since_the_reactants": "O77–Si85 formed"}, {"state": "saddle 2", "is": "a saddle", "energy_eV": 0.7, "lengths_Å": {"Si85–F136": 1.61, "O78–N137": 1.88, "F136–N137": 2.95, "Si85–O78": 2.44}, "angles_deg": {"N137–F136–Si85": 82, "O78–Si85–F136": 77, "F136–N137–O78": 61, "Si85–O78–N137": 92}, "stiff_vibrations_per_cm": [2158], "bonded_neighbours_Å": {"O78": "Si66 1.61", "Si85": "F120 1.59, F133 1.61, F136 1.61, F134 1.61, O77 2.04", "F136": "Si85 1.61", "N137": "O138 1.10"}, "bader_charges_e": {"O78": -1.26, "Si85": 3.29, "F136": -0.83, "N137": 0.99}, "gap_eV": {"r²SCAN+rVV10": 2.77, "HSE06-D3(BJ)": 4.15}, "dipole_e_Å": -0.74, "other_bonds_since_the_reactants": "O77–Si85 formed"}, {"state": "the path's end", "is": "a minimum", "energy_eV": -0.47, "lengths_Å": {"Si85–F136": 1.56, "O78–N137": 1.6, "F136–N137": 3.62, "Si85–O78": 4.05}, "stiff_vibrations_per_cm": [1949], "bonded_neighbours_Å": {"O78": "N137 1.60, Si66 1.65", "Si85": "F133 1.56, F120 1.56, F136 1.56, F134 1.57", "F136": "Si85 1.56", "N137": "O138 1.13, O78 1.60"}, "bader_charges_e": {"O78": -1.07, "Si85": 3.29, "F136": -0.82, "N137": 0.83}, "gap_eV": {"r²SCAN+rVV10": 3.56, "HSE06-D3(BJ)": 5.07}, "dipole_e_Å": -0.53}, {"state": "the surface after the step", "is": "a minimum", "lengths_Å": {"O78–N137": 1.63}, "stiff_vibrations_per_cm": [1981], "bonded_neighbours_Å": {"O78": "N137 1.63, Si66 1.64", "N137": "O138 1.13, O78 1.63"}, "bader_charges_e": {"O78": -1.11, "N137": 0.84}, "gap_eV": {"r²SCAN+rVV10": 3.53, "HSE06-D3(BJ)": 5.02}, "band_edges_from_the_vacuum_eV": {"r²SCAN+rVV10": {"highest_filled": -8.75, "lowest_empty": -5.22}, "HSE06-D3(BJ)": {"highest_filled": -9.56, "lowest_empty": -4.54}}, "dipole_e_Å": -0.5}, {"state": "the leaving gas", "is": "a molecule of SiF₄", "lengths_Å": {"Si85–F136": 1.56}, "bonded_neighbours_Å": {"Si85": "F134 1.56, F133 1.56, F120 1.56, F136 1.56", "F136": "Si85 1.56"}, "bader_charges_e": {"Si85": 3.3, "F136": -0.82}, "homo_lumo_gap_eV": {"r²SCAN+rVV10": 10.5, "HSE06-D3(BJ)": 11.51}}]}, "structures": {"about": "Positions in Å of the reacting groups and the atoms that hold them, with the vacuum along +z. The minima and saddles are r²SCAN+rVV10's. The slab is periodic in its plane, so two bonded atoms may be printed a cell apart.", "the path's start": "Si66 -2.35 12.05 12.56; O77 -5.21 10.33 12.96; O78 -2.62 10.97 13.72; Si85 -3.22 10.07 14.89; F120 -4.51 10.69 15.55; F133 -2.17 9.78 16.00; F134 -3.59 8.63 14.36; F136 -2.39 12.34 16.25; N137 -3.21 13.40 17.11; O138 -3.94 12.86 17.78", "saddle 1": "Si66 -2.35 11.97 12.46; O77 -5.17 10.24 13.07; O78 -2.55 10.72 13.44; Si85 -3.33 10.26 14.82; F120 -4.69 9.96 15.65; F133 -2.32 10.64 16.05; F134 -3.00 8.69 14.61; F136 -3.94 11.98 14.86; N137 -3.55 12.52 16.67; O138 -4.37 12.18 17.31", "saddle 2": "Si66 -2.33 12.02 12.65; O77 -5.33 10.06 13.38; O78 -2.79 11.14 13.92; Si85 -4.31 9.64 15.10; F120 -5.44 8.74 15.77; F133 -3.11 9.61 16.16; F134 -3.65 8.57 14.09; F136 -4.88 11.09 15.47; N137 -2.01 11.73 15.53; O138 -2.74 12.19 16.21", "the path's end": "Si66 -2.31 12.11 12.50; O77 -5.16 10.27 12.98; O78 -2.69 11.04 13.70; Si85 -4.57 8.50 16.24; F120 -5.62 7.36 16.40; F133 -3.53 8.41 17.39; F134 -3.81 8.39 14.86; F136 -5.30 9.88 16.28; N137 -2.29 11.54 15.16; O138 -2.63 10.80 15.95"}, "notes_on_the_results": {"doubts": ["Its highest filled level lies at its back."]}, "run_times": ["search for the lowest product with the learned potential PET-MAD and D3(BJ), 2 runs (135 to 138 atoms): 502 to 674 s each on 16 vCPUs (AMD EPYC, Intel Xeon).", "relaxations with the learned potential PET-MAD and D3(BJ) (135 atoms): 573 s on 8 vCPUs (AMD EPYC).", "search for the step's paths with the learned potential PET-MAD and D3(BJ) (138 atoms): 5,463 s on 16 vCPUs (AMD EPYC).", "starts for a second search with the learned potential PET-MAD and D3(BJ) (138 atoms): 413 s on 8 vCPUs (Intel Xeon).", "searches for saddles and their ends with a learned potential, and not DFT (138 atoms): 258 s on one shared H100.", "single points on a second search's paths with the learned potential PET-MAD and D3(BJ) (138 atoms): 134 s on 4 vCPUs (Intel Xeon).", "first guesses at the step's saddles with the learned potential PET-MAD and D3(BJ) (138 atoms): 481 s on 16 vCPUs (Intel Xeon).", "relaxations with a learned potential, and not DFT (133 atoms): 34 s on one shared H100.", "checks of the proposed structures with the learned potential PET-MAD and D3(BJ) (138 atoms): 31 s on 8 vCPUs (Intel Xeon).", "single points of a molecule or a capped cluster in HSE06-D3(BJ), ωB97M-V, r²SCAN+rVV10, in a triple-zeta basis, in PySCF, 4 runs (3 to 15 atoms): 19 to 99 s each on 8 vCPUs (AMD EPYC, Intel Xeon).", "CCSD(T) of a molecule or a capped cluster in a triple-zeta basis, with MP2 in a quadruple-zeta one, in PySCF, 5 runs (15 to 18 atoms): 473 to 2,575 s each on 16 vCPUs (AMD EPYC).", "CCSD(T) of a molecule or a capped cluster in a triple-zeta basis, with MP2 in a quadruple-zeta one, in PySCF, 3 runs (3 to 13 atoms): 12 to 189 s each on 8 vCPUs (AMD EPYC, Intel Xeon).", "single points of a molecule or a capped cluster in HSE06-D3(BJ), ωB97M-V, r²SCAN+rVV10, in a triple-zeta basis, in PySCF, 4 runs (18 atoms): 140 to 196 s each on 16 vCPUs (AMD EPYC, Intel Xeon)."]}